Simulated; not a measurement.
{"formula": "KLiBeH4", "space_group": "P2_1/m", "property": "band gap", "method": {"name": "HSE06, without phonons or spin–orbit coupling, but for the values that name the coupling", "program": "dft"}, "notes": ["HSE06's band edges were sought on its k-mesh, at points where the ground state's bands lie at or near their edges, and where its own levels pointed to a narrower gap. So a place that symmetry doesn't fix is usually taken from those bands, and is only rough.", "Coordinates of k are in the reciprocal axes of the conventional cell."], "structure": {"cell": {"a": 4.533, "b": 5.207, "c": 6.83, "beta": 103.61}, "sites": [["K", "2e", 0.241, 0.25, 0.1129], ["Li", "2e", 0.8235, 0.25, 0.5148], ["Be", "2e", 0.3551, 0.25, 0.6865], ["H", "2e", 0.4069, 0.25, 0.4914], ["H", "2e", 0.6291, 0.25, 0.8416], ["H", "4f", 0.1694, 0.0271, 0.7047]], "relaxed_in": "r²SCAN", "starting_structure": "a calculated one from the Alexandria database"}, "values": {"band_gap_eV": 6.19, "gap_type": "indirect, but nearly direct", "valence_top_at": "near k = (0.25, 0.17, 0)", "conduction_bottom_at": "near k = (0.16, 0.14, 0.02)", "least_direct_gap_eV": 6.21, "least_direct_gap_at": "near k = (0.2, 0.17, 0)", "band_gap_with_spin_orbit_eV": 6.19}, "ground_state": {"method": "r²SCAN", "program": "dft", "energy_above_hull_meV_per_atom": 10, "band_gap_eV": 5.58, "magnetic_order": "none"}, "notes_on_the_results": {"notes": ["At their nearest, the two edges' k-points lie 0.12 Å⁻¹ apart.", "Spin–orbit coupling doesn't change the gap in r²SCAN on this structure, and so is taken not to change HSE06's."], "on_the_method": {"known_error": "In our tests on 19 crystals other than halides to which it gave over 6 eV, HSE06 missed the measured gap, mostly an edge of absorption, by 0.65 eV on average, and was usually too narrow."}}, "run_times": {"this_property": ["HSE06 single point with band energies (14 atoms, 36 k-points, bands at 10 k-points): 16 s on 16 vCPUs (Intel Xeon).", "r²SCAN+SOC single point with band energies (14 atoms, 60 k-points, with a search for the band edges over many further k-points): 13 s on 16 vCPUs (Intel Xeon).", "Together these used 7.7 vCPU-minutes.", "Of these, the runs added for a study of the band edges with spin–orbit coupling (methods run: r²SCAN+SOC) used 3.5 vCPU-minutes.", "A calculation may also rest on runs that weren't added for it."]}}